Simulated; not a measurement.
{"formula": "Al3BN4", "space_group": "Cm", "property": "electronic permittivity and Born charges", "method": {"name": "HSE06 perturbation theory, with the ions held, on the structure from r²SCAN", "program": "dft", "known_error": "In our tests of HSE06 on 19 crystals without moments, the electronic permittivity was typically 2% from the measured one, and at worst 35% too low."}, "notes": ["The indices and the reflectance, at normal incidence, hold well below the gap and above the vibrations, and the polarisability is by Clausius and Mossotti's relation. A single permittivity is a mean over directions, and the single index and the reflectance follow from the mean electronic permittivity. The principal indices are listed lowest first, and the birefringence is their spread.", "Tensors have x along a and y in the plane of a and b, and a Born tensor is that of the atom at its site's listed position, with a row for each direction of the field. An element's sites are numbered in the structure's order.", "The remaining notes are on the crystal's structure and ground state.", "The gap in r²SCAN is typically 20 to 30% too narrow, by our tests."], "caution": "Some of these results are doubtful; see the notes after them.", "values": {"electronic_permittivity": 4.38, "refractive_index": 2.09, "principal_refractive_indices": [2.075, 2.097, 2.107], "birefringence": 0.032, "reflectance_below_the_gap": 0.125, "electronic_polarisability_Å3_per_formula_unit": 9.39, "electronic_permittivity_tensor": [[4.35, 0, 0.06], [0, 4.4, 0], [0.06, 0, 4.4]], "born_charges_e": [{"site": "Al1", "mean": 2.63, "tensor": [[2.92, 0, 0.04], [0, 2.49, 0], [0.03, 0, 2.48]]}, {"site": "Al2", "mean": 2.56, "tensor": [[2.51, 0, 0.02], [0, 2.45, 0], [-0.07, 0, 2.73]]}, {"site": "Al3", "mean": 2.57, "tensor": [[2.53, 0, 0.19], [0, 2.53, 0], [0.25, 0, 2.64]]}, {"site": "B", "mean": 2.38, "tensor": [[2.46, 0, -0.08], [0, 2.53, 0], [-0.03, 0, 2.15]]}, {"site": "N1", "mean": -2.53, "tensor": [[-2.56, 0, -0.04], [0, -2.53, 0], [-0.05, 0, -2.51]]}, {"site": "N2", "mean": -2.53, "tensor": [[-2.21, 0, -0.11], [0, -2.92, 0], [-0.08, 0, -2.44]]}, {"site": "N3", "mean": -2.54, "tensor": [[-2.89, 0, -0.3], [0, -2.25, 0], [-0.4, 0, -2.47]]}, {"site": "N4", "mean": -2.54, "tensor": [[-2.75, 0, 0.28], [0, -2.28, 0], [0.35, 0, -2.58]]}]}, "structure": {"cell": {"a": 10.835, "b": 2.993, "c": 5.17, "beta": 117.64}, "sites": [["Al", "2a", 0, 0, 0], ["Al", "2a", 0.2391, 0, 0.5791], ["Al", "2a", 0.4838, 0, 0.4781], ["B", "2a", 0.7332, 0, 0.0493], ["N", "2a", 0.0495, 0, 0.3857], ["N", "2a", 0.2869, 0, 0.2625], ["N", "2a", 0.5668, 0, 0.8904], ["N", "2a", 0.7998, 0, 0.8281]], "relaxed_in": "r²SCAN", "starting_structure": "an ordered model of a disordered alloy, made by putting other elements into a structure from the Materials Project or the Crystallography Open Database and relaxing it with the learned potential PET-OMat"}, "ground_state": {"method": "r²SCAN", "program": "dft", "energy_above_hull_meV_per_atom": 259, "magnetic_order": "none"}, "notes_on_the_results": {"notes": ["The structure's stability wasn't tested in HSE06. In r²SCAN a vibration at Γ is imaginary, at 141i cm⁻¹."]}, "run_times": {"this_property": ["HSE06 single point (8 atoms, 36 k-points): 6 s on 16 vCPUs (AMD EPYC).", "HSE06 DFPT permittivity and Born charges with their ground state (8 atoms, 36 k-points): 75 s on 16 vCPUs (AMD EPYC).", "HSE06 DFPT permittivity and Born charges with their ground state (8 atoms, 135 k-points, 240-point k-mesh for the field's response in a reduced basis, 48-point k-mesh for the exact exchange in that response): 20 min on 32 vCPUs (Intel Xeon).", "Together these used 11 vCPU-hours."]}}